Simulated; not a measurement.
{"formula": "MgNi2H3", "space_group": "Cmce", "property": "electric field gradients and quadrupole couplings", "method": {"name": "r²SCAN", "program": "our DFT code", "known_error": "In our tests on 74 crystals, 83 quadrupole couplings of various elements lay typically 10% from the measured ones, and within 25% four times in five, though small ones can be far off."}, "notes": ["The gradients are for atoms at rest. Vzz is the tensor's principal value of largest size. A coupling is the size of eQVzz/h, for the isotope's tabulated quadrupole moment Q (Stone, IAEA, INDC(NDS)-0833, 2021). A site's number counts its element's sites in the structure's order.", "The gradient at Ni is less sure than the known error says. In our repeats of gradients over 0.3 × 10²¹ V/m² that passed our other checks, our DFT code's and VASP's sizes differed by over a quarter at 17 of 48 sites of Ni and 12 of 44 of Ir, against 4% of all others.", "Our tests had no ²H."], "caution": "Some of these results are doubtful; see the notes after them.", "values": {"sites": {"Mg": {"Vzz_1e21_V_per_m2": -1.84, "asymmetry": 0.69, "Vzz_axis": "at 90° to the line to its nearest atom, an H", "isotope": "25Mg", "quadrupole_coupling_size_MHz": 8.84, "highest_NQR_line_MHz": 2.46}, "Ni": {"Vzz_1e21_V_per_m2": -1.73, "asymmetry": 0.25, "isotope": "61Ni", "quadrupole_coupling_size_MHz": 6.76, "highest_NQR_line_MHz": 3.41}, "H1": {"Vzz_1e21_V_per_m2": 1.04, "asymmetry": 0.08, "isotope": "2H", "quadrupole_coupling_size_MHz": 0.072, "highest_NQR_line_MHz": 0.056}, "H2": {"Vzz_1e21_V_per_m2": -0.25, "asymmetry": 0.92, "isotope": "2H", "quadrupole_coupling_size_MHz": 0.017, "highest_NQR_line_MHz": 0.017}}}, "structure": {"cell": {"a": 4.461, "b": 8.764, "c": 4.643}, "sites": [["Mg", "4a", 0, 0, 0], ["Ni", "8f", 0, 0.1847, 0.4483], ["H", "4b", 0.5, 0, 0], ["H", "8e", 0.25, 0.2878, 0.25]], "relaxed_in": "r²SCAN", "starting_structure": "a calculated one from the Open Quantum Materials Database"}, "ground_state": {"method": "r²SCAN", "program": "our DFT code", "energy_above_hull_meV_per_atom": 0, "magnetic_order": "none"}, "notes_on_the_results": {"notes": ["At Ni, H1 and H2, a coarser mesh of k-points may change the gradient by up to a quarter, or by 0.04 × 10²¹ V/m² where it is small.", "Where the asymmetry is near 1, Vzz's sign and axis say little."]}, "run_times": {"this_property": ["Our DFT code, r²SCAN single point with electric field gradients, 2 runs (12 atoms): 9 s (1,152 k-points) and 13 s (2,160 k-points) on 16 vCPUs (AMD EPYC)."]}}